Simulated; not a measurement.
{"formula": "Zr2Pt2InSb", "space_group": "I-42d", "property": "relaxed structure and formation energy", "method": {"name": "r²SCAN", "program": "dft", "known_error": "On alloys and other crystals with few anions or none in our tests, it missed measured formation enthalpies by 0.05 eV per atom and volumes by 1.5% on average. Its competing phases and elements may have used one too. Put on one zero, their energies agreed within 0.13 meV per atom in nine of ten, but about one magnetic run in fifty ended in another state."}, "notes": ["A learned potential took the relaxation's first steps, and DFT finished it. No distortion of lower symmetry was looked for, except any that an order of spins or orbitals brings, so the crystal may be unstable against one.", "The values with spin–orbit coupling rest on a further run, with no atom moved. All the others leave it out.", "The hull is built from a list of measured and predicted phases of these elements, in the same method. Most of those were relaxed by a learned potential and then loosely by DFT, which in a few left the potential's cell as it was.", "In our tests the cohesive energies of 22 transition metals missed by 0.4 eV per atom on average, and a compound carries its elements' errors in proportion.", "Our list of phases has no other structure of this formula, so none was compared.", "In an intermetallic compound, boride, carbide or silicide of a transition metal, the gap in r²SCAN can be too wide as well as too narrow.", "With spin–orbit coupling a gap in r²SCAN is usually too narrow, so it needn't be nearer the real one than the gap without."], "structure": {"cell": {"a": 6.374, "c": 12.792}, "sites": [["Zr", "8c", 0, 0, 0.2454], ["Pt", "8d", 0.2548, 0.25, 0.125], ["In", "4a", 0, 0, 0], ["Sb", "4b", 0, 0, 0.5]], "relaxed_in": "r²SCAN", "before_relaxation": {"source": "a calculated one from the Open Quantum Materials Database", "space_group": "I-42d", "cell": {"a": 6.393, "c": 12.845}, "sites": [["Zr", "8c", 0, 0, 0.2456], ["Pt", "8d", 0.2555, 0.25, 0.125], ["In", "4a", 0, 0, 0], ["Sb", "4b", 0, 0, 0.5]]}}, "values": {"formation_energy_eV_per_atom": -1.111, "energy_above_hull_meV_per_atom": 0, "cohesive_energy_eV_per_atom": 5.73, "band_gap_eV": 1.09, "gap_is_direct": true, "least_direct_gap_eV": 1.09, "density_g_per_cm3": 10.34, "volume_Å3_per_atom": 21.66, "magnetic_order": "none", "formation_energy_with_spin_orbit_eV_per_atom": -1.106, "band_gap_with_spin_orbit_eV": 0.97, "least_direct_gap_with_spin_orbit_eV": 0.97, "dimensions_of_bonding": 3, "is_polar": false, "nearest_neighbours_Å": {"Pt–Sb": 2.75, "Zr–Pt": 2.75, "Pt–In": 2.78}, "neighbours": {"Zr": "4 Pt (2 at 2.75 and 2 at 2.78 Å), 3 In (1 at 3.14 and 2 at 3.19 Å) and 3 Sb (2 at 3.19 and 1 at 3.26 Å)", "Pt": "2 Sb at 2.75 Å, 4 Zr (2 at 2.75 and 2 at 2.78 Å) and 2 In at 2.78 Å", "In": "4 Pt at 2.78 Å and 6 Zr (2 at 3.14 and 4 at 3.19 Å)", "Sb": "4 Pt at 2.75 Å and 6 Zr (4 at 3.19 and 2 at 3.26 Å)"}, "lowest_mixture_of_other_formulas": [{"formula": "ZrPtIn", "space_group": "P-62c", "share_of_atoms": 0.4, "formation_energy_eV_per_atom": -0.932, "structure_is_by_analogy": true}, {"formula": "Zr3Pt4Sb4", "space_group": "I-42m", "share_of_atoms": 0.367, "formation_energy_eV_per_atom": -1.019, "structure_is_from": "OQMD"}, {"formula": "Zr2Pt2In", "space_group": "P4_2/mnm", "share_of_atoms": 0.167, "formation_energy_eV_per_atom": -1.063, "structure_is_from": "our own calculations"}, {"formula": "ZrSb", "space_group": "Cmcm", "share_of_atoms": 0.067, "formation_energy_eV_per_atom": -0.814, "structure_is_from": "the Materials Project"}], "energy_above_that_mixture_meV_per_atom": -133}, "notes_on_the_results": {"notes": ["The formation energy is relative to ω-Zr (lower in r²SCAN than its usual form), fcc Pt, tetragonal In and rhombohedral Sb.", "The relaxed crystal is itself among the listed phases, one from OQMD.", "No moments survive from a start with parallel spins.", "The band gap is direct, at Γ."]}, "run_times": {"relaxation_and_ground_state": ["The learned potential PET-MAD, first guess at the structure, which DFT may not use (12 atoms): 8 s on 4 vCPUs (AMD EPYC).", "r²SCAN single point, 3 runs (12 atoms): from 8 s (3×3×3 k-mesh) to 22 s (32 k-points, spin-polarised) on 4 vCPUs (AMD EPYC), summing to 48 s.", "r²SCAN relaxation (12 atoms, 32 k-points, 5 steps): 18 s on 4 vCPUs (AMD EPYC).", "r²SCAN single point with band energies, 2 runs (12 atoms, 32 k-points): 16 s (bands at 13 k-points) and 23 s (bands at 39 k-points) on 4 vCPUs (AMD EPYC).", "r²SCAN+SOC single point with band energies, 2 runs (12 atoms, 3×3×3 k-mesh): 14 s (bands at 8 k-points) and 17 s (with a search for the band edges over many further k-points) on 16 vCPUs (AMD EPYC).", "Together these used 16 vCPU-minutes."]}}